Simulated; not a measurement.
{"formula": "CaCo2AsP", "space_group": "I4mm", "property": "magnetic ground state among collinear orders", "method": {"name": "r²SCAN", "program": "dft", "known_error": "On metals of V to Ni other than oxides and halides in our tests, it told rightly whether a magnet has a net moment or is an antiferromagnet in 82 of 96, made strong magnets' net moments 14% too large on average, and gave moments to 13 of 22 that have no magnetic order. Its competing phases and elements may have used any of our builds. Put on one zero, their energies agreed within 0.13 meV per atom in nine of ten, but about one magnetic run in fifty ended in another state."}, "notes": ["The moments are spins alone, and a site's is that within a sphere whose radius is about 0.4 of its atom's shortest bond.", "The polarisation is averaged over about 0.1 eV.", "Moments that are too large can reverse the polarisation's sign, as they do in iron.", "r²SCAN puts the magnetic metals Cr, Fe and Co too low in energy beside many of their compounds, so one that has been made can seem unstable, most of all where that element is among its competing phases.", "In our tests r²SCAN made most magnetic metals' net moments too large, a few by over half. A weak moment can be several times too large, and even a large one may not be real."], "caution": "Some of these results are doubtful; see the notes after them.", "structure": {"cell": {"a": 3.913, "c": 9.888}, "sites": [["Ca", "2a", 0, 0, 0], ["Co", "4b", 0, 0.5, 0.2413], ["As", "2a", 0, 0, 0.3671], ["P", "2a", 0, 0, 0.6391]], "relaxed_in": "r²SCAN", "starting_structure": "a calculated one from the Open Quantum Materials Database"}, "values": {"magnetic_order": "ferromagnetic", "kind_of_order_is_decided_in_this_method": true, "net_moment_μB_per_formula_unit": 1.49, "magnetisation_T": 0.23, "site_moments_μB": {"Co": 0.77}, "spin_polarisation_at_fermi_level_percent": 21, "list_of_orders": [{"order": "parallel spins", "energy_meV_per_magnetic_atom": 0}, {"order": "spins opposed in none of the Co–Co pairs at 2.77 Å and all at 4.94 Å", "energy_meV_per_magnetic_atom": 3.6}, {"order": "spins opposed in 1/4 of the Co–Co pairs at 2.77 Å and none at 4.94 Å", "energy_meV_per_magnetic_atom": 44}, {"order": "spins opposed in half of the Co–Co pairs at 2.77 Å and all at 4.94 Å", "energy_meV_per_magnetic_atom": 59}, {"order": "spins opposed in all of the Co–Co pairs at 2.77 Å and all at 4.94 Å (0.4 μB on Co)", "energy_meV_per_magnetic_atom": 129}]}, "ground_state": {"method": "r²SCAN", "program": "dft", "energy_above_hull_meV_per_atom": 63}, "notes_on_the_results": {"notes": ["By their coarse meshes of k-points, the list's energies can be several meV off.", "This is the lowest state found from ten collinear starts. The list's distances and energies, per Co, are from rougher runs with fewer k-points, on the structure relaxed from parallel spins. With the two compared states relaxed and with the full k-points, the best other state lies 6.7 meV per Co higher. The list leaves out further states, from +60 up."]}}